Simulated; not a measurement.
{"formula": "SnOF2", "space_group": "Pca2_1", "property": "piezoelectric response", "method": {"name": "r²SCAN+rVV10, from the Berry phases and stresses of strained cells, the Born charges and the vibrations at Γ, at 0 K, with the response to a field in r²SCAN", "program": "dft", "known_error": "In our tests of r²SCAN on three crystals like wurtzite, d₃₃ was 2 to 20% from the measured one, and a soft crystal's coefficients, or those whose electrons' and atoms' parts largely cancel, can be much further off."}, "notes": ["The coefficients are the independent ones of one domain, in Voigt's notation, with x along a and y in the plane of a and b. e is for a held strain, and d for a free crystal. Both change sign in the inverted crystal.", "The values leave out spin–orbit coupling.", "The remaining notes are on the crystal's structure and ground state.", "The gap of a halide in r²SCAN+rVV10 is typically 25 to 35% too narrow, by our tests."], "caution": "Some of these results are doubtful; see the notes after them.", "values": {"largest_longitudinal_e_C_per_m2": null, "largest_longitudinal_d_pC_per_N": null, "largest_shear_d_pC_per_N": null, "size_of_hydrostatic_d_pC_per_N": null, "largest_longitudinal_g_mV_m_per_N": null, "largest_thickness_coupling_k2_percent": null, "largest_shear_thickness_coupling_k2_percent": null, "largest_clamped_film_e31f_C_per_m2": null, "largest_harvesting_figure_GPa": null, "e_C_per_m2": null, "d_pC_per_N": null}, "structure": {"cell": {"a": 5.159, "b": 7.509, "c": 5.164}, "sites": [["Sn", "4a", 0.0125, 0.1674, 0], ["O", "4a", 0.1461, 0.0628, 0.3478], ["F", "4a", 0.1701, 0.3881, 0.0748], ["F", "4a", 0.1811, 0.7407, 0.1782]], "relaxed_in": "r²SCAN+rVV10", "starting_structure": "a calculated one from the Open Quantum Materials Database"}, "ground_state": {"method": "r²SCAN+rVV10", "program": "dft", "energy_above_hull_meV_per_atom": 90, "magnetic_order": "none"}, "notes_on_the_results": {"notes": ["No reliable coefficients were found. With the atoms free, the lowest eigenvalue of the elastic constants, which counts a shear's constant twice, is −10.3 GPa, and still −1.6 GPa with the vibrations and strains stiffened by their likely error, so in this method the structure is mechanically unstable. The lowest eigenvalue belongs to the strain ε₄, with x along a and y in the plane of a and b. What the strained cells gave in r²SCAN+rVV10 follows. Those numbers are for a cell that is held in this shape, and don't count as results. Elastic constants, with the atoms free and no field: C₁₁ = 162, C₁₂ = 21.7, C₁₃ = 63.6, C₂₂ = 75.5, C₂₃ = 23.0, C₃₃ = 165, C₄₄ = −5.2, C₅₅ = 89.8 and C₆₆ = 7.5 GPa. Piezoelectric stress coefficients, with x along a and y in the plane of a and b: e₁₅ = 0.19, e₂₄ = −0.01, e₃₁ = 0.93, e₃₂ = −0.17 and e₃₃ = 1.08 C/m²."]}, "run_times": {"this_property": ["r²SCAN+rVV10 finite-difference Γ-point phonons with their ground state (16 atoms, 72 k-points): 2.2 min on 16 vCPUs (Intel Xeon).", "r²SCAN DFPT permittivity and Born charges with their ground state (16 atoms, 72 k-points, further k-points of its own for the field's response): 34 s on 16 vCPUs (Intel Xeon).", "r²SCAN+rVV10 single point with Berry-phase polarisation, 7 runs (16 atoms, 100 k-points): 31 to 41 s each on 4 vCPUs (Intel Xeon), summing to 4.3 min.", "Together these used 61 vCPU-minutes."]}}